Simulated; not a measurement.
{"formula": "ZnInAlSe4", "space_group": "I-4", "property": "piezoelectric response", "method": {"name": "r²SCAN+rVV10, from the Berry phases and stresses of strained cells, the Born charges and the vibrations at Γ, at 0 K, with the response to a field in r²SCAN", "program": "dft", "known_error": "In our tests of r²SCAN on three crystals like wurtzite, d₃₃ was 2 to 20% from the measured one, and a soft crystal's coefficients, or those whose electrons' and atoms' parts largely cancel, can be much further off."}, "notes": ["The coefficients are the independent ones of one domain, in Voigt's notation, with x along a and y in the plane of a and b. e is for a held strain, and d for a free crystal. Both change sign in the inverted crystal.", "The remaining notes are on the crystal's structure and ground state.", "The gap in r²SCAN+rVV10 is typically 20 to 30% too narrow, by our tests."], "caution": "Some of these results are doubtful; see the notes after them.", "values": {"largest_longitudinal_e_C_per_m2": 0.22, "largest_longitudinal_d_pC_per_N": 3.3, "largest_shear_d_pC_per_N": 5.9, "size_of_hydrostatic_d_pC_per_N": 0.0, "largest_longitudinal_g_mV_m_per_N": 39.1, "largest_thickness_coupling_k2_percent": 0.6, "largest_shear_thickness_coupling_k2_percent": 1.3, "largest_clamped_film_e31f_C_per_m2": 0.19, "largest_harvesting_figure_GPa": 0.45, "e_C_per_m2": {"e14": 0.19, "e15": 0.04, "e31": 0.02, "e36": 0.19}, "d_pC_per_N": {"d14": 5.8, "d15": 1.1, "d31": 1.1, "d36": 4.9}, "elastic_constants_GPa": {"C11": 63.4, "C12": 38.6, "C13": 32.2, "C33": 62.1, "C44": 32.2, "C66": 39.0, "C16": -1.6}}, "structure": {"cell": {"a": 5.599, "c": 11.249}, "sites": [["Zn", "2a", 0, 0, 0], ["In", "2c", 0, 0.5, 0.25], ["Al", "2d", 0, 0.5, 0.75], ["Se", "8g", 0.2208, 0.2523, 0.6148]], "relaxed_in": "r²SCAN+rVV10", "starting_structure": "a calculated one from the Alexandria database"}, "ground_state": {"method": "r²SCAN+rVV10", "program": "dft", "energy_above_hull_meV_per_atom": 1, "magnetic_order": "none"}, "notes_on_the_results": {"notes": ["The longitudinal e is largest in size along (x, y, z) = (0.62, 0.53, 0.58), at +0.22 C/m². Of that, −0.60 comes from the electrons with the atoms held, and +0.82 from the atoms' shifts.", "A plate's most nearly longitudinal thickness vibration has a coupling k² of up to 0.6%, with the plate's normal along (x, y, z) = (0.63, 0.49, 0.60). Along it, the static permittivity with the cell held is 9.4, and the stiffness against stretching is 88 GPa. A shear thickness vibration's k² is up to 1.3%, with the normal along (x, y, z) = (0.77, 0.64, 0.00). Its motion is along (x, y, z) = (0.00, 0.00, 1.00), with an e of 0.19 C/m² in size and a stiffness at zero field of 32.2 GPa. The static permittivity along that normal is 9.5.", "In a film that its substrate holds in the plane, the transverse coefficient e₃₁,f, which is the charge on its faces for a stretch in the plane, is up to 0.19 C/m² in size, with the film's normal along (x, y, z) = (0.07, 0.99, 0.09). With that normal, e₃₁,f is +0.19 C/m² for a stretch along (x, y, z) = (0.70, −0.11, 0.70), against −0.18 for one across that. Of the +0.19, −0.54 comes from the electrons with the atoms held, and +0.73 from the atoms' shifts, to which the vibration at 200 cm⁻¹ (47% Se, 34% In and 18% Zn, by kinetic energy) gives +0.41. The harvesting figure e₃₁,f²/ε is up to 0.45 GPa, with the normal along (x, y, z) = (0.07, 0.99, 0.08), where the film's relative permittivity is 9.5.", "In size, the largest longitudinal d is 3.3 pC/N, along (x, y, z) = (0.65, 0.50, 0.58). The largest voltage coefficient g of a plate with electrodes on its faces, which is d over the free crystal's permittivity, both along its normal, is 39.1 mV m/N, along (x, y, z) = (0.65, 0.49, 0.58). The largest shear coefficient of any cut is 5.9 pC/N in size, with the field along (x, y, z) = (0.10, 1.00, 0.00), and the shear in the plane normal to the field. The crystal isn't polar, so an equal pressure on all sides gives no polarisation.", "The electrons' and the atoms' parts largely cancel, so e and the figures that follow from it are rough."]}, "run_times": {"this_property": ["r²SCAN+rVV10 finite-difference Γ-point phonons with their ground state (7 atoms, 75 k-points): 42 s on 16 vCPUs (Intel Xeon).", "r²SCAN DFPT permittivity and Born charges with their ground state (7 atoms, 75 k-points, further k-points of its own for the field's response): 23 s on 16 vCPUs (Intel Xeon).", "r²SCAN+rVV10 single point with Berry-phase polarisation, 3 runs (7 atoms, 6×6×6 k-mesh): 27 to 46 s each on 4 vCPUs (Intel Xeon), summing to 1.9 min.", "r²SCAN+rVV10 single point with Berry-phase polarisation, 2 runs (7 atoms, 6×6×6 k-mesh): 15 to 19 s each on 16 vCPUs (Intel Xeon).", "Together these used 34 vCPU-minutes."]}}